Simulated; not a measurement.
{"film": "amorphous In–Zn oxide (In:Zn = 2:1)", "defect": "an oxygen vacancy", "method": "Plane-wave PAW DFT in our DFT code, at the one k-point (¼, ¼, ¼) and at the film's own fixed lattice. r²SCAN found the structures, with the middle of a smooth cutoff at 330 eV in the searches and then at 540 eV. HSE06, DD-PBE0 and HISS are single points at those structures, at 510 eV. DD-PBE0 has 1/ε∞ = 0.246 of exact exchange, by the film's calculated ε∞, and HISS is a double range-separated hybrid. An even number of electrons was relaxed without spin, and then tested for a lower magnetic state in r²SCAN, but in the hybrids only at saddles with a narrow gap. \"HSE06, relaxed\" is no single point, but has each structure converged again in HSE06. At each charge DFT relaxed starting structures about the site, and for a full shell that stayed there a learned potential proposed more. The lowest form at the site was taken, which needn't be the lowest in the cell. Where hops were searched, it then settled, step by step, into any lower minimum that it reaches with its electrons kept, either over less than 0.2 eV or, if that minimum is no hop away, by a way no higher than its lowest hop. Values are for the settled form unless they say otherwise. A vacancy lies at that O site of the perfect film which is left over when all O are matched to those by the least movement, so it can move while trapped electrons stay on some of the same metals. An ionised one often settles at another site, and its main level then includes that move. Annealing, which wasn't done, would let an ionised one find lower sites and the glass close up further about it, and so raise its levels. A formation energy has the Fermi level at the conduction edge, counts O from ½O₂ and H from ½H₂ at rest, and has Kumagai and Oba's correction for a charge's images. A level (q/q′) is the Fermi level at which those charges tie. Levels are counted from the same method's conduction edge in the perfect cell, with its atoms at rest, so a negative one is in the gap and a positive one in the band. A hop moves an O or H by over 1.5 Å to another site, or changes what an H is bonded to. It keeps any trapped electrons at every minimum and saddle on its way, and in r²SCAN has a barrier back of at least 0.15 eV. Its barrier is r²SCAN's highest saddle over the start, with no zero-point energy or correction for images. Where it has several, those within 0.1 eV of that one were tested too, and some lower ones, as where its prefactor is large. Its rate adds the waiting time over any of them that lengthens the wait by a quarter or more in some method. An untested one may still be the slowest. A rate is along that one way, and counts no time in any minimum but the start. A hop's end may fall further. A single hop may be undone, so these aren't the activation energies of diffusion. Rates are from harmonic transition-state theory with quantum modes and no thermal expansion, times Skodje and Truhlar's tunnelling factor for a parabolic barrier. A prefactor is one saddle's rate divided by exp(−barrier/kT), so it includes the zero-point energy, which the barrier leaves out. Every method's rate has r²SCAN's prefactor, in which any other mode within 15 cm⁻¹ of zero counts as 15. A site that has no such form, as one that traps nothing, has no value. A hop is a site's lowest of its sort in r²SCAN, even where the defect would sooner ionise. A site has no value where none of that sort was converged, and may have none where its search suggests a lower one, so those that have one needn't be typical. Nor has it one in a method in which the hop is shallow, with a filled level at its start or a counted saddle over the conduction edge or within 0.3 eV of it. Two sites of a cell that give the same values, as where they lead to one form, count once. Each quantity is over the sites that have it in all the methods shown, and a method that lacks over a fifth of its sites isn't shown. Sites are grouped by the metals about the vacant site, the hydroxyl's O or the hydride, and for a level about the O that was taken out.", "film's_making": "The film is modelled by 8 cubic, periodic and stoichiometric cells of 168 atoms, with no surface and no hydrogen of their own. A learned potential cooled each from a melt, at 30 K/ps from 1,900 to 700 K, at no pressure. Most compositions were cooled more slowly, but those like this one then tend to crystallise. r²SCAN relaxed the cells to zero pressure, though a cube keeps a shear stress of about 1 GPa, and aged them: it put a vacancy (neutral, and +2) or a proton at each O, or a hydride beside each metal atom, relaxed, undid that and relaxed again, and kept any form that was over 0.04 eV lower with no O–O or metal–metal bond. A wider search can still find lower ones. A sputtered or ALD film isn't made so, and its structure may differ.", "known_errors": {"levels": "At 34 sites r²SCAN's search was repeated with twice the effort and another seed. Of their 60 forms, 49 kept their energy within 0.05 eV. Seven came out lower, by up to 0.4 eV (about 30% of r²SCAN's gap), and four higher, by up to 0.75. Forms in five compositions were relaxed again in cells eight times as large, in r²SCAN at the lower cutoff and with no new search. Some bare vacancies then gave their electrons to the band, and fell by 0.4 to 1.5 eV (30% of r²SCAN's gap or more), so the small cell can hold forms that a film wouldn't. They were all three neutral ones whose filled level lay within 0.3 eV of the conduction edge, three of 13 from there to 0.7, and seven of nine at +1 within 0.6, but none of 13 deeper forms. With electrons kept at the defect, 39 levels moved by 0.05 eV (root mean square; 4% of that gap), and 81 formation energies by 0.06, but 20 others, in which more than five atoms move over 0.5 Å, by 0.18 (15%). At the same structures, 16 r²SCAN levels differed in VASP by 0.04 eV, and 40 formation energies by 0.07 (root mean squares; 3 and 5% of the gap). From each method's conduction edge, 29 levels lay on average 0.57 eV higher in r²SCAN than in the RPA with G₀W₀'s edge, and 0.40 higher in HSE06 (19 and 14% of G₀W₀'s gap). DD-PBE0's and HISS's differed from the RPA's by 2 and 5% of it (root mean squares), though their gaps are 17% wider. Where the ionised vacancy barely stays at its site, how far it settles depends on the search. ", "hops": "At 34 sites r²SCAN's search was repeated with twice the effort and another seed. Of their 50 lowest barriers, 37 stayed within 0.05 eV. The rest moved by a median of 24%, and three several-fold, mostly as the defect began in another form. At the full cutoff and with opposite finite differences, 12 hops' r²SCAN prefactors moved by 0.08 of a decade (root mean square; 20%), but the harmonic approximation itself wasn't tested. Converged again in cells eight times as large, in r²SCAN at the lower cutoff, 61 barriers moved by 0.10 eV (root mean square; 12% of their mean), and most where the defect rearranges the film widely. Nine more had saddles whose filled level lay over r²SCAN's conduction edge or within 0.3 eV of it, and at least four of those ionised. Even with their electrons kept at the defect, the nine fell by 25% on average (17% in HSE06 at those structures), and two by over 75%. At the same structures, 31 r²SCAN barriers differed in VASP by 0.05 eV (root mean square; 6%). Against the RPA at the same structures, 36 barriers of defects with H were on average 12% lower in r²SCAN, and 7 to 8% in HSE06 and DD-PBE0, while HISS's scattered by 12%. For 24 of bare vacancies, the root mean square difference was 5% in HSE06 and DD-PBE0, 10% in r²SCAN and 14% in HISS. "}, "lab_check": {"levels": "We found no measured thermodynamic level or formation energy of this defect in an amorphous film, so those and their trends with composition are unchecked. In crystalline ZnO, each method makes the vacancy deep, with no stable +1 charge, as is observed. Its filled level's depth there was 32% (1.0 eV) less than its absorption peak's energy in HSE06, which misses our bar of 0.8 eV, and 9 to 11% less in DD-PBE0 and HISS. With no bar set, 53 neutral vacancies' filled levels in amorphous InGaZnO₄ were compared with the mean optical depths of states in two sorts of transistor, which were put down to vacancies only by comparison with DFT. On average HSE06's were 17 and 31% too shallow, DD-PBE0's 36 and 13% too deep, and HISS's within 15%. HSE06's gap of amorphous InGaZnO₄ is 21% under measured ones, and DD-PBE0's and HISS's are 8 to 9% over.", "hops": "We found no measured barrier or rate that is known to be this defect's, so these values are unchecked. Models of films' anneals and transistors' drift that were built on like calculations have missed their tests against measurements."}, "density_g/cm³": 6.48, "sites": "32 in 8 cells, each chosen at random, apart from its cell's others", "of_which_are_in_a_lower_form_of_their_cell,_to_which_the_defect_led,_and_needn't_be_typical": 2, "mean_gap_eV": {"r²SCAN": 0.86, "HSE06": 1.9, "DD-PBE0": 2.55, "HISS": 2.79, "HSE06, relaxed": 1.98}, "other_sites_by_their_stable_charge_at_the_conduction_edge,_before_any_hop": {"r²SCAN": {"+2": 23}, "HSE06": {"+2": 23}, "DD-PBE0": {"+2": 16, "0": 7}, "HISS": {"+2": 16, "0": 7}, "HSE06, relaxed": {"+2": 21}}, "sites_whose_lowest_way_out_found_in_r²SCAN_is_to_ionise,_by_charge": {"0": 22}, "the level (+2/0) from the conduction edge, in eV": {"sites": 21, "mean": {"r²SCAN": 0.74, "HSE06": 0.58, "DD-PBE0": 0.29, "HISS": 0.31, "HSE06, relaxed": 0.54}, "standard_deviation": {"r²SCAN": 0.32, "HSE06": 0.31, "DD-PBE0": 0.32, "HISS": 0.35, "HSE06, relaxed": 0.31}, "least": {"r²SCAN": 0.21, "HSE06": 0.06, "DD-PBE0": -0.22, "HISS": -0.24, "HSE06, relaxed": 0.03}, "most": {"r²SCAN": 1.5, "HSE06": 1.25, "DD-PBE0": 0.97, "HISS": 0.95, "HSE06, relaxed": 1.21}, "HSE06's_mean_by_the_metals": {"In3": "0.35 at 7 sites", "In3Zn": "0.80 at 7 sites", "In4": "0.66 at 3 sites"}, "note": "It leaves out the 9 at which r²SCAN traps nothing, which probably lowers it. At 1 of the film's sites the form at charge 0 lies over 1 eV above another trap that its search found, and such sites raise the mean. At 8 of those 21 sites it rests on a form that is shallow in r²SCAN, with a filled level over the conduction edge or within 0.3 eV of it, and half or more of such forms ionised in a larger cell."}, "the level (+2/0) from the conduction edge once each charge has made the most downhill of its lowest few hops, if any, in eV": {"sites": 20, "mean": {"r²SCAN": 0.86, "HSE06": 0.72, "DD-PBE0": 0.43, "HISS": 0.46, "HSE06, relaxed": 0.67}, "standard_deviation": {"r²SCAN": 0.27, "HSE06": 0.28, "DD-PBE0": 0.28, "HISS": 0.33, "HSE06, relaxed": 0.27}, "least": {"r²SCAN": 0.44, "HSE06": 0.27, "DD-PBE0": -0.02, "HISS": -0.08, "HSE06, relaxed": 0.23}, "most": {"r²SCAN": 1.65, "HSE06": 1.53, "DD-PBE0": 1.25, "HISS": 1.41, "HSE06, relaxed": 1.47}, "HSE06's_mean_by_the_metals": {"In3": "0.57 at 6 sites", "In3Zn": "0.92 at 7 sites", "In4": "0.68 at 3 sites"}, "note": "It leaves out the 9 at which r²SCAN traps nothing, which probably lowers it. At 1 of the film's sites the form at charge 0 lies over 1 eV above another trap that its search found, and such sites raise the mean. At 7 of those 20 sites it rests on a form that is shallow in r²SCAN, with a filled level over the conduction edge or within 0.3 eV of it, and half or more of such forms ionised in a larger cell."}, "the level (+2/0) from the conduction edge with both charges at the chosen site, before any settling elsewhere, in eV": {"sites": 19, "mean": {"r²SCAN": 0.53, "HSE06": 0.35, "DD-PBE0": 0.07, "HISS": 0.05, "HSE06, relaxed": 0.31}, "standard_deviation": {"r²SCAN": 0.35, "HSE06": 0.37, "DD-PBE0": 0.37, "HISS": 0.42, "HSE06, relaxed": 0.36}, "least": {"r²SCAN": -0.19, "HSE06": -0.43, "DD-PBE0": -0.72, "HISS": -0.83, "HSE06, relaxed": -0.45}, "most": {"r²SCAN": 1.11, "HSE06": 0.98, "DD-PBE0": 0.7, "HISS": 0.79, "HSE06, relaxed": 0.92}, "HSE06's_mean_by_the_metals": {"In3": "0.22 at 7 sites", "In3Zn": "0.60 at 6 sites", "In4": "0.36 at 3 sites"}, "note": "It leaves out the 9 at which r²SCAN traps nothing, which probably lowers it. At 1 of the film's sites the form at charge 0 lies over 1 eV above another trap that its search found, and such sites raise the mean. At 7 of those 19 sites it rests on a form that is shallow in r²SCAN, with a filled level over the conduction edge or within 0.3 eV of it, and half or more of such forms ionised in a larger cell."}, "the formation energy at charge +2, in eV": {"sites": 31, "mean": {"r²SCAN": 1.8, "HSE06": 1.9, "DD-PBE0": 2.49, "HISS": 2.9, "HSE06, relaxed": 1.98}, "standard_deviation": {"r²SCAN": 0.44, "HSE06": 0.44, "DD-PBE0": 0.44, "HISS": 0.47, "HSE06, relaxed": 0.45}, "least": {"r²SCAN": 1.16, "HSE06": 1.18, "DD-PBE0": 1.78, "HISS": 2.02, "HSE06, relaxed": 1.24}, "most": {"r²SCAN": 2.82, "HSE06": 2.81, "DD-PBE0": 3.4, "HSE06, relaxed": 2.93}, "HSE06's_mean_by_the_metals": {"In2Zn": "1.68 at 3 sites", "In3": "2.15 at 9 sites", "In3Zn": "1.85 at 10 sites", "In4": "1.57 at 4 sites"}}, "the formation energy at charge 0, in eV": {"sites": 21, "mean": {"HSE06": 3.09, "DD-PBE0": 3.1, "HISS": 3.54, "HSE06, relaxed": 3.08}, "standard_deviation": {"r²SCAN": 0.4, "HSE06": 0.42, "DD-PBE0": 0.42, "HISS": 0.47, "HSE06, relaxed": 0.43}, "least": {"r²SCAN": 2.55, "HSE06": 2.35, "DD-PBE0": 2.37, "HISS": 2.78, "HSE06, relaxed": 2.34}, "most": {"r²SCAN": 4.5, "HSE06": 4.29, "DD-PBE0": 4.3, "HISS": 4.78, "HSE06, relaxed": 4.27}, "HSE06's_mean_by_the_metals": {"In3": "2.95 at 7 sites", "In3Zn": "3.32 at 7 sites", "In4": "2.97 at 3 sites"}, "note": "At 1 of the film's sites the form at charge 0 lies over 1 eV above another trap that its search found, and such sites raise the mean. At 8 of those 21 sites it rests on a form that is shallow in r²SCAN, with a filled level over the conduction edge or within 0.3 eV of it, and half or more of such forms ionised in a larger cell."}, "the trapped electrons' Kohn–Sham level, where it's the highest filled one, at charge 0, from the conduction edge, in eV": {"sites": 21, "mean": {"r²SCAN": -0.32, "HSE06": -0.8, "DD-PBE0": -1.41, "HISS": -1.24, "HSE06, relaxed": -0.93}, "standard_deviation": {"r²SCAN": 0.25, "HSE06": 0.33, "DD-PBE0": 0.34, "HISS": 0.42, "HSE06, relaxed": 0.26}, "least": {"r²SCAN": -0.83, "HSE06": -1.47, "DD-PBE0": -2.1, "HISS": -2.1, "HSE06, relaxed": -1.48}, "most": {"r²SCAN": 0.16, "HSE06": -0.16, "DD-PBE0": -0.74, "HISS": -0.38, "HSE06, relaxed": -0.36}, "HSE06's_mean_by_the_metals": {"In3": "-0.87 at 7 sites", "In3Zn": "-0.56 at 7 sites", "In4": "-0.87 at 3 sites"}, "note": "It leaves out any site whose level is buried in the valence band in one of these methods, and so may be too shallow. At 8 of those 21 sites it rests on a form that is shallow in r²SCAN, with a filled level over the conduction edge or within 0.3 eV of it, and half or more of such forms ionised in a larger cell."}, "the barrier of the lowest hop found at charge +2 (the vacancy moves), in eV": {"sites": 28, "mean": {"r²SCAN": 0.56, "HSE06": 0.59, "DD-PBE0": 0.59, "HISS": 0.66, "HSE06, relaxed": 0.6}, "standard_deviation": {"r²SCAN": 0.21, "HSE06": 0.23, "DD-PBE0": 0.23, "HISS": 0.31, "HSE06, relaxed": 0.22}, "least": {"r²SCAN": 0.25, "HSE06": 0.2, "DD-PBE0": 0.21, "HISS": 0.17, "HSE06, relaxed": 0.2}, "most": {"r²SCAN": 0.88, "HSE06": 0.98, "DD-PBE0": 0.97, "HISS": 1.15, "HSE06, relaxed": 0.96}, "HSE06's_mean_by_the_metals": {"In3": "0.52 at 8 sites", "In3Zn": "0.53 at 9 sites", "In4": "0.65 at 4 sites"}}, "log10 of the rate per second of the lowest hop found at charge +2 (the vacancy moves), at 100 °C": {"sites": 27, "mean": {"r²SCAN": 5.4, "HSE06": 4.8, "DD-PBE0": 4.8, "HISS": 3.6, "HSE06, relaxed": 4.8}, "standard_deviation": {"r²SCAN": 2.9, "HSE06": 2.8, "DD-PBE0": 2.8, "HISS": 3.6, "HSE06, relaxed": 2.8}}, "log10 of the rate per second of the lowest hop found at charge +2 (the vacancy moves), at 250 °C": {"sites": 27, "mean": {"r²SCAN": 7.5, "HSE06": 7.1, "DD-PBE0": 7.1, "HISS": 6.3, "HSE06, relaxed": 7.1}, "standard_deviation": {"r²SCAN": 2.1, "HSE06": 2.0, "DD-PBE0": 2.0, "HISS": 2.5, "HSE06, relaxed": 2.0}}, "log10 of the rate per second of the lowest hop found at charge +2 (the vacancy moves), at 400 °C": {"sites": 27, "mean": {"r²SCAN": 8.7, "HSE06": 8.3, "DD-PBE0": 8.3, "HISS": 7.7, "HSE06, relaxed": 8.3}, "standard_deviation": {"r²SCAN": 1.7, "HSE06": 1.6, "DD-PBE0": 1.6, "HISS": 1.9, "HSE06, relaxed": 1.6}}, "the barrier of the lowest hop found at charge 0 (the vacancy moves), in eV": {"sites": 7, "mean": {"DD-PBE0": 1.44, "HISS": 1.66}, "standard_deviation": {"DD-PBE0": 0.56, "HISS": 0.71}, "least": {"DD-PBE0": 0.56, "HISS": 0.7}, "most": {"DD-PBE0": 2.26, "HISS": 2.8}, "note": "In r²SCAN the defect would probably ionise first at 6 of them, and the hop is shallow at 6 of them, where a larger cell would probably lower its barrier."}, "log10 of the rate per second of the lowest hop found at charge 0 (the vacancy moves), at 100 °C": {"sites": 7, "mean": {"DD-PBE0": -5.6, "HISS": -8.6}, "standard_deviation": {"DD-PBE0": 6.8, "HISS": 8.7}}, "log10 of the rate per second of the lowest hop found at charge 0 (the vacancy moves), at 250 °C": {"sites": 7, "mean": {"DD-PBE0": -0.1, "HISS": -2.2}, "standard_deviation": {"DD-PBE0": 4.7, "HISS": 6.0}}, "log10 of the rate per second of the lowest hop found at charge 0 (the vacancy moves), at 400 °C": {"sites": 7, "mean": {"DD-PBE0": 3.0, "HISS": 1.3}, "standard_deviation": {"DD-PBE0": 3.5, "HISS": 4.5}}}